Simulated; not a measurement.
{"step": "CH3OH* → CH3* + OH*", "covered_by": "Br*, 7 in the cell, or 6.3 a nm²", "face": "Mo(321)", "about": "Part of a network of reactions for the thermal atomic layer deposition of Mo on itself. The slab was cut from the crystal at rev-vdW-DF2's lattice (a = 3.149 Å), and is 8.2 Å thick, with its lowest 45% of atoms held. It has narrow (110) terraces, between close-packed steps. In rev-vdW-DF2's tests of this slab with Cl, CO and an adatom, a finer k-mesh than the energies' moved an energy of adsorption by up to 0.02 eV (0.9%), a wider cell (where the site was the same) by 0.010 eV (0.5%), and more held layers by 0.007 eV (0.4%), where the percentages are of those energies' mean size.", "method": "Plane-wave PAW DFT in our DFT code. rev-vdW-DF2 made the structures and vibrations, from starts that learned potentials proposed, and r²SCAN+rVV10, optB88-vdW and RPBE are single points on those structures. optB88-vdW is close kin to rev-vdW-DF2, so their agreement shows little. RPBE has no dispersion, so it binds large fragments too weakly, to the slab and to each other. A star marks what is adsorbed. Energies are electronic, with no zero-point energy unless they say so. PET-MAD ran with D3 dispersion. The slab is Mo66, with its lowest 30 atoms held, in a cell of 1.11 nm² by 25 Å, with a dipole correction. Its k-mesh is 2×2 shifted for structures and 3×3 for energies, which are extrapolated from a Gaussian smearing of 0.2 eV. Each energy had a search for lower electronic states. rev-vdW-DF2's also tested for a magnet, and the other methods have spin only where it found one. In a bond or a structure the slab's atoms are marked (s) and the layer's (l), and z is from the slab's highest atom under the layer alone. Atoms count as bonded within 1.22 times the sum of their covalent radii plus 0.1 Å, and hollows of different stacking aren't told apart. Wavenumbers are with the slab held still, so by the reduced mass the stretch of a bond to one of its atoms is too low, by up to about half where that atom is much the lighter. The layer is held still too, so the stretch of a heavy atom's bond to one of its light atoms can be several times too low. The layer's copies are spectators, and whatever the equation names is added to them. Every structure has that same count, which stay whole on the slab but are arranged anew, and its energy is taken against the layer alone, as its own search arranged it, which needn't be the lowest way. What is added can squeeze the spectators into the rest of a small cell, which can cost more than on a wide face at this coverage. Only a metal atom that is added, bare or in a complex, may bond to spectators, and not if one of its ligands is their like. Any other bond to one counts as another species, and so as another step. Whether such a layer would form, or last at a process's temperature, isn't tested here. Each reactant and product is at its lowest found, in a cell of its own with the whole layer.", "the_layer_alone_in_rev-vdW-DF2": {"copies_by_their_bonds": {"Br to 3 Mo": 4, "Br to 2 Mo": 3}}, "search": "The learned potential PET-MAD began 18 scans and 40 guesses with the bonds half made, tried tops in 64 further arrangements of the spectators, and refined the lowest. DFT tried 2 of its lowest paths, and a lower one may exist. Moves between sites, of the spectators too, are taken to be faster than the step.", "known_errors": ["Against 15 barriers of small molecules on Ru, Rh, Ir and NiAl, derived from measurements (three are those of functionals that match molecular beams, one of them RPBE), the mean absolute error was 0.41 eV (46% of the mean size) in rev-vdW-DF2, 0.50 (55%) in r²SCAN+rVV10, 0.35 (39%) in optB88-vdW and 0.16 (18%) in RPBE. On average rev-vdW-DF2 put the 7 from the gas 0.56 eV (77%) too low, the 5 splittings on the surface 0.29 eV (31%) too low and the 3 recombinations 0.28 eV (22%) too high. In rev-vdW-DF2, 29 differences between them of over 0.2 eV (0.87 on average) were 58% off, and 86% had the right sign. So rev-vdW-DF2 missed our pass mark (0.2 eV and 25%, with differences under 50% off and 85% right in sign). RPBE met it. Trends between faces are barely tested. No measured case had a halogen, a precursor or a large ligand, or was on Mo or a silicide.", "That check is of clean faces. Among spectators only two values were checked, water's binding among O on Ru and CO's barrier to burning among O on Rh (with 0.44 of a layer, against the measured 0.5), and the mean absolute error was 0.18 eV (20% of the mean size) in rev-vdW-DF2, 0.33 (37%) in r²SCAN+rVV10, 0.18 (21%) in optB88-vdW and 0.27 (30%) in RPBE. These are too few for a pass.", "A lower arrangement may exist. A fragment that is no step's reactant has seldom had such a start.", "Of 161 random states and tops on covered faces, a search twice as long from another seed found one lower by over 0.1 eV for 29 (18%), by 1.12 eV at most, and only a higher one for 25. It found one for 1 of the 2 that had none.", "In 14 random cases with no spin in the narrower cells, VASP's r²SCAN+rVV10 gave the saddles' heights over their two ends within 0.008 eV of this program's on average (1.0% of their mean size), and 0.04 eV at worst."], "outcome": "The top is a saddle that was converged on DFT's forces, with a negative curvature along its mode. DFT relaxations from its two sides gave the structures before and after it. Those could stop at 0.05 eV/Å, so either may be a shelf and no true minimum.", "top_above_the_reactants_eV": {"covered": {"r²SCAN+rVV10": 0.89, "optB88-vdW": 0.98, "RPBE": 0.9}, "clean": {"rev-vdW-DF2": 0.79, "r²SCAN+rVV10": 0.77, "optB88-vdW": 0.72, "RPBE": 0.74}}, "top_above_the_free_molecule_eV": {"covered": {"r²SCAN+rVV10": -0.06, "optB88-vdW": 0.17, "RPBE": 0.96, "signs": "differ"}, "clean": {"rev-vdW-DF2": -0.25, "r²SCAN+rVV10": -0.43, "optB88-vdW": -0.32, "RPBE": 0.29}}, "top_above_the_products_eV": {"covered": {"r²SCAN+rVV10": 2.53, "optB88-vdW": 2.38, "RPBE": 2.16}, "clean": {"rev-vdW-DF2": 3.09, "r²SCAN+rVV10": 3.31, "optB88-vdW": 3.03, "RPBE": 3.0}}, "reaction_energy_eV": {"covered": {"rev-vdW-DF2": -1.45, "r²SCAN+rVV10": -1.64, "optB88-vdW": -1.4, "RPBE": -1.26, "range": "0.38 eV, 26% of their mean size (0.24 eV without RPBE)", "signs": "agree"}, "clean": {"rev-vdW-DF2": -2.3, "r²SCAN+rVV10": -2.55, "optB88-vdW": -2.31, "RPBE": -2.26}}, "rise_of_the_top_from_the_clean_face_eV": {"r²SCAN+rVV10": 0.37, "optB88-vdW": 0.49, "RPBE": 0.67, "signs": "agree"}, "rates": {"about": "By transition-state theory, at kT/h over the highest in free energy of the top and the two sides, with no tunnelling, diffusion or count of equivalent paths. Where two fragments meet, a constant is per site, and is to be multiplied by both coverages. The adsorbate's atoms vibrate harmonically on a rigid slab, with imaginary modes and those under 50 cm⁻¹ raised to that, which understates the entropy of what is loosely bound. They leave out the layer's own vibrations and the entropy of its arrangements.", "°C": [200, 300, 400], "forward": {"rev-vdW-DF2_zero_point_change_to_the_top_eV": -0.18, "rev-vdW-DF2_prefactor_over_the_top_at_300_°C_per_s": "2.9e+14", "log10_rate_constant_per_s": {"rev-vdW-DF2": [5.1, 6.9, 8.2], "r²SCAN+rVV10": [6.7, 8.2, 9.3], "optB88-vdW": [5.8, 7.5, 8.7], "RPBE": [6.7, 8.2, 9.3], "range": [1.6, 1.3, 1.1], "range_without_RPBE": [1.6, 1.3, 1.1]}}, "backward": {"rev-vdW-DF2_zero_point_change_to_the_top_eV": -0.08, "rev-vdW-DF2_prefactor_over_the_top_at_300_°C_per_s": "6.1e+14", "log10_rate_constant_per_s": {"rev-vdW-DF2": [-11.0, -6.4, -3.2], "r²SCAN+rVV10": [-11.4, -6.7, -3.4], "optB88-vdW": [-9.8, -5.4, -2.3], "RPBE": [-7.4, -3.4, -0.6], "range": [4.0, 3.3, 2.8], "range_without_RPBE": [1.6, 1.3, 1.1]}}, "from_the_gas": {"about": "Of an ideal gas that is trapped at every collision, and then either leaves or takes this step, on 15 sites a nm². It assumes a free way to where the path begins, which may be a ready hole in the layer, so the real chance may be orders of magnitude lower.", "collisions_per_site_and_s_at_10_Pa": [14000.0, 13000.0, 12000.0], "log10_chance_per_collision_if_the_way_in_is_free": {"rev-vdW-DF2": [-4.4, -3.8, -3.4], "r²SCAN+rVV10": [-0.9, -1.0, -1.0], "optB88-vdW": [-3.2, -2.9, -2.6], "RPBE": [-11.7, -9.9, -8.6], "range": [10.8, 8.9, 7.6], "range_without_RPBE": [3.5, 2.8, 2.4]}}}, "in_rev-vdW-DF2": {"apart": {"CH3OH*": "O to 2 Mo", "CH3*": "C to 2 Mo", "OH*": "O to 2 Mo"}, "along_the_path": {"before": {"eV_against_the_top_on_the_structures_mesh": -1.1, "parting_C1–O5_Å": 1.45, "bonded": "O to 1 Mo"}, "top": {"eV_against_the_top_on_the_structures_mesh": 0.0, "parting_C1–O5_Å": 2.37, "bonded": "O to 2 Mo"}, "after": {"eV_against_the_top_on_the_structures_mesh": -2.06, "parting_C1–O5_Å": 2.73, "bonded": "C to 2 Mo; O to 2 Mo"}}, "at_the_top": {"bonds_to_the_slab_Å": {"O5–Mo(s)": [2.04, 2.21]}, "own_bonds_Å": {"C1–H2": 1.09, "C1–H3": 1.09, "C1–H4": 1.09, "O5–H6": 0.98}, "bader_charge_e": -0.5, "bader_charges_e": {"C1": -0.06, "H2": 0.04, "H3": 0.04, "H4": 0.04, "O5": -1.12, "H6": 0.57}, "work_function_eV": {"the_layer_alone": 4.72, "with_it": 4.65}, "moment_of_the_cell_μB": 0.83, "wavenumbers_cm-1": "139i 37 63 75 123 260 359 433 444 552 638 761 1356 1361 3024 3202 3208 3583", "to_the_nearest_spectators_Å": ["H6–Br(l) 3.04", "O5–Br(l) 3.10", "H4–Br(l) 3.20"], "structure_Å": "C1 0.00 0.00 3.48; H2 -0.13 0.86 4.12; H3 0.98 -0.45 3.36; H4 -0.88 -0.55 3.16; O5 -0.06 1.29 1.49; H6 0.57 1.96 1.83; Mo(s) 0.48 0.09 -0.07; Mo(s) -1.56 2.00 0.03; Br(l) 3.48 1.64 1.02; Br(l) -2.80 2.52 2.23; Br(l) -2.63 -2.05 0.94"}}, "notes": ["The top's structure and vibrations were found without spin. Its single point has spin, which lowers it by 0.22 eV in rev-vdW-DF2."], "doubts": ["The barrier to getting through the layer from the gas has no estimate here, and may be what limits this step.", "Some of these results are doubtful; see the notes after them."], "notes_on_the_results": {"doubts": ["The top has a force of 0.60 eV/Å in the run that gave its energy."]}, "run_times": ["a search for a fragment's layers with the learned potential PET-MAD (80 atoms): 1,200 s on 16 vCPUs (AMD EPYC).", "anneals by molecular dynamics, and relaxations with a learned potential, and not DFT (73 atoms): 96 s on one shared H100.", "relaxations with a learned potential, and not DFT (73 atoms): 1 s on one shared H100.", "rev-vdW-DF2 relaxation of a slab in our DFT code, 5 runs (73 atoms): 66 to 207 s each on 16 vCPUs (AMD EPYC, Intel Xeon).", "rev-vdW-DF2 single point on a slab in our DFT code, with a search for lower electronic states, 3 runs (73 to 79 atoms): 28 to 507 s each on 16 vCPUs (AMD EPYC).", "a search for a fragment's poses with the learned potential PET-MAD (72 atoms): 202 s on 16 vCPUs (Intel Xeon).", "a search for a step's saddles with the learned potential PET-MAD, 2 runs (72 to 79 atoms): 1,015 to 1,699 s each on 16 vCPUs (AMD EPYC).", "a search for a fragment's poses among spectators with the learned potential PET-MAD (79 atoms): 609 s on 16 vCPUs (Intel Xeon).", "rev-vdW-DF2 search for a saddle and its ends in our DFT code, with the learned potential PET-MAD choosing the steps, 2 runs (79 atoms): 8,652 to 11,924 s each on 16 vCPUs (Intel Xeon).", "r²SCAN+rVV10 single point on a slab in our DFT code, with a search for lower electronic states, 2 runs (73 to 79 atoms): 178 to 4,695 s each on 16 vCPUs (AMD EPYC, Intel Xeon).", "optB88-vdW single point on a slab in our DFT code, with a search for lower electronic states, 2 runs (73 to 79 atoms): 58 to 717 s each on 16 vCPUs (AMD EPYC, Intel Xeon).", "RPBE single point on a slab in our DFT code, with a search for lower electronic states, 2 runs (73 to 79 atoms): 48 to 687 s each on 16 vCPUs (AMD EPYC, Intel Xeon).", "rev-vdW-DF2 force constants of an adsorbate by finite differences in our DFT code (79 atoms): 1,197 s on 16 vCPUs (Intel Xeon)."]}